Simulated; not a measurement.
{"material": "amorphous SiO₂/largely crystalline HfO₂ with an oxide layer of 50% Hg and 50% Mo", "family": "dipole layers between amorphous silica and largely crystalline hafnia", "design": {"dopant": "Mo", "codopant": "Hg", "share": 50}, "added_cations_1e14_per_cm2": {"Hg": 3.63, "Mo": 3.63}, "method": "Learned potentials made this structure. NEP89 quenched the two films, and PET-MAD relaxed them, and then, with every mass set to 25 u, melted the middle of the stack at 5000 K, held it at 3200 K for 4.5 ps, cooled it to 1400 K in 9 ps and then to 100 K, and relaxed it. r²SCAN at 500 eV (PAW, Γ point, dipole correction) then relaxed it for up to 12 steps, towards 0.12 eV/Å. Atoms tagged 0 stayed where the potentials put them, and those tagged 2 moved as one body. The undoped stacks' and crystalline oxides' values were calculated beforehand in the DFT code, with the same PAW files. A threshold shift is the vacuum step of a blank, which is the same stack with a layer of HfO₂, less this stack's.", "check_against_measurements": "This method missed its check: for six elements, differences between mean shifts were 0.32 V off, where 0.25 was allowed and predicting no change gives 0.44. That supports a large change's direction, and not its size. The other quantities are unchecked. No measured shift was compared for Hg. No measured shift was compared for Mo.", "limits": "There is no silicon channel, gate metal or fixed charge, and the layer was put at the interface by hand. The potentials have no explicit long-range electrostatics. PET-MAD's energies favour large dipoles more than r²SCAN's do, so it probably exaggerates differences between layers. The slab's free faces can set its gap. The melt's height is fixed by an assumed volume for each oxide, which the added thickness mostly repeats.", "note": "This is one small glass. Its step scatters from glass to glass by 0.6 to 1.2 V, depending on the layer, so only the mean of many is a prediction. A state's shares are as the DFT code divides it among the atoms, and another division would give other shares.", "zero_of_the_shifts": "The blank only adds HfO₂ to HfO₂, which should shift nothing, yet its vacuum step lies 0.26 ± 0.05 V from that of the stack with no layer, for an unknown cause. So the zero of these shifts is unsure by about that much, and those from the blank were mostly more negative than the measured ones.", "threshold_shift_of_all_cells_V": {"mean": -0.669, "standard_error": 0.073, "cells": 98, "mean_from_the_stack_with_no_layer": -0.416}, "left_out_of_the_mean_because": "the gap was under 0.2 eV", "r2SCAN": {"vacuum_step_hafnia_less_silica_eV": -1.305, "slab_gap_eV": 0.031, "highest_filled_state_shares": {"O": 0.94, "Si": 0.0, "Hf": 0.04, "Mo": 0.0, "Hg": 0.02}, "lowest_empty_state_shares": {"O": 0.89, "Si": 0.02, "Hf": 0.01, "Mo": 0.0, "Hg": 0.08}, "threshold_shift_V": 0.039, "largest_force_left_eV_per_angstrom": 0.142, "dopants": {"Hg": {"effective_coordination_number": 2.08, "oxygen_bond_angstrom": 2.15, "share_of_its_oxygens_on_Si": 0.12, "share_of_its_oxygens_on_Hf": 0.62}, "Mo": {"effective_coordination_number": 3.74, "oxygen_bond_angstrom": 1.767, "share_of_its_oxygens_on_Si": 0.0, "share_of_its_oxygens_on_Hf": 0.4}}, "Si_O_Si_bridges": 48, "oxygens_on_one_Si": 1, "O_O_bonds": 0}, "structure_from_the_learned_potentials": {"cell_angstrom": [10.5, 10.5, 30.0], "elements": "O O Si O O O O O O Si Si O Si Si Si O O O Si O O O Si O O O Si Si O O Si O O O Si O Si O O Si O O O O O Si O Si O Si Si O O Si Si Si O O O O O Si O O O O Si Si O O O O Hf O O Hf Hf O O Hf O O O Hf O O O O O O O O O Hf O O O Hf Hf O O Hf O Hf O O Hf O Hf O Hf O O O Hf O Hf Hf O O O O O Hf Hf O Hf Hf Hf Hf O O O O O O Hf O O O O Hf O O O Mo O O O Hg Mo O Hg O O O Mo Hg O O Mo O O Hg O O O O", "tags": "011110111000001011111011111000010110111000100010011000110110111011010101211221211111222112112222112221111222212121111222221121121111112211222222111111111111111111111111", "positions_angstrom": [[4.499, 5.243, 8.069], [1.828, 2.343, 9.759], [5.537, 4.352, 11.994], [5.917, 8.797, 17.19], [3.002, 8.449, 11.93], [5.368, 9.921, 7.899], [6.758, 5.141, 12.716], [9.359, 0.477, 9.638], [10.311, 6.339, 10.556], [0.792, 3.009, 8.72], [7.914, 2.068, 6.445], [8.447, 5.785, 8.579], [2.76, 0.124, 5.705], [0.438, 2.083, 5.935], [8.951, 6.75, 9.758], [2.792, 8.955, 5.292], [1.347, 5.296, 12.414], [9.167, 8.277, 9.201], [0.196, 6.432, 12.167], [7.736, 6.67, 10.823], [0.482, 9.33, 10.832], [0.823, 3.657, 5.55], [4.093, 8.462, 10.766], [6.027, 1.093, 9.928], [8.346, 9.375, 11.382], [8.028, 2.163, 11.219], [1.679, 1.761, 11.309], [3.788, 9.513, 8.092], [1.086, 4.467, 8.001], [6.609, 2.054, 5.44], [2.963, 7.455, 6.122], [4.302, 7.024, 10.051], [4.731, 3.863, 5.815], [5.703, 2.727, 12.126], [4.291, 5.47, 9.66], [4.02, 1.155, 5.286], [2.643, 4.498, 11.874], [0.744, 7.823, 12.712], [5.594, 8.892, 11.178], [8.201, 5.135, 7.122], [9.337, 1.757, 5.692], [6.716, 5.608, 6.553], [0.068, 1.777, 11.628], [8.079, 3.522, 7.149], [2.84, 0.066, 7.324], [6.01, 0.874, 8.315], [5.519, 4.696, 10.404], [5.057, 2.26, 5.973], [9.622, 5.495, 6.351], [9.432, 1.867, 10.489], [6.548, 1.543, 11.41], [3.342, 8.028, 7.599], [1.396, 0.926, 5.245], [5.08, 5.308, 6.54], [1.55, 9.29, 12.131], [7.72, 6.43, 12.43], [7.493, 1.018, 7.636], [2.288, 0.325, 11.563], [4.088, 4.809, 12.603], [1.676, 6.366, 6.139], [2.915, 4.853, 10.29], [6.903, 9.167, 12.063], [9.842, 3.073, 9.475], [4.261, 6.503, 5.742], [3.558, 9.513, 9.661], [9.243, 6.107, 12.912], [0.707, 5.04, 6.489], [9.513, 9.482, 10.254], [0.707, 1.94, 7.517], [2.403, 2.93, 12.166], [5.08, 1.998, 7.586], [6.582, 0.278, 12.493], [9.082, 4.704, 23.216], [3.867, 7.72, 19.045], [3.141, 6.088, 16.578], [3.83, 2.118, 24.322], [7.33, 2.118, 24.324], [3.8, 4.864, 19.244], [5.58, 6.067, 24.697], [2.113, 8.941, 19.236], [2.116, 10.206, 21.068], [5.589, 7.49, 20.836], [7.375, 7.751, 19.082], [9.073, 8.985, 19.41], [0.326, 8.841, 22.94], [9.083, 3.262, 24.746], [3.83, 8.84, 22.937], [5.615, 4.397, 17.272], [9.224, 3.714, 17.243], [3.834, 6.118, 22.738], [5.266, 5.922, 14.867], [9.106, 7.522, 20.913], [7.325, 8.839, 22.939], [9.075, 9.953, 23.223], [7.328, 6.12, 22.738], [9.076, 0.818, 24.696], [2.013, 4.968, 21.089], [0.317, 6.368, 20.617], [5.578, 9.957, 23.226], [7.335, 3.59, 22.93], [2.079, 3.26, 24.74], [0.332, 1.087, 20.603], [3.821, 10.223, 19.056], [5.681, 3.833, 19.379], [9.128, 4.96, 21.083], [0.331, 6.121, 22.737], [5.583, 4.706, 23.215], [5.579, 0.822, 24.703], [0.327, 7.364, 24.326], [9.077, 10.235, 21.092], [3.829, 7.364, 24.326], [0.24, 7.686, 19.016], [9.074, 8.508, 24.751], [5.617, 4.978, 21.079], [9.061, 3.671, 19.431], [2.06, 7.493, 20.76], [7.362, 6.421, 20.628], [0.329, 2.117, 24.32], [2.078, 6.065, 24.693], [3.833, 3.589, 22.928], [2.079, 0.818, 24.693], [0.326, 0.87, 22.737], [5.542, 10.207, 21.059], [7.285, 1.128, 20.575], [7.325, 7.364, 24.327], [7.326, 10.249, 19.17], [1.999, 3.743, 19.4], [2.078, 9.952, 23.221], [5.588, 8.906, 19.298], [3.824, 6.389, 20.59], [1.888, 8.684, 17.199], [2.348, 0.986, 16.491], [5.468, 2.256, 20.694], [0.344, 10.201, 19.181], [3.836, 0.87, 22.739], [2.078, 8.507, 24.749], [3.83, 1.006, 20.589], [3.778, 3.394, 15.453], [7.326, 0.87, 22.74], [0.331, 3.59, 22.926], [5.576, 8.511, 24.755], [2.082, 4.704, 23.215], [9.079, 6.067, 24.695], [5.581, 3.264, 24.741], [7.383, 5.012, 19.202], [3.649, 2.019, 16.797], [5.07, 1.148, 16.455], [7.703, 6.863, 15.96], [9.032, 2.221, 20.872], [0.596, 6.933, 16.953], [4.398, 5.078, 16.033], [0.189, 2.654, 15.079], [1.566, 9.347, 15.33], [0.318, 5.4, 15.572], [8.983, 8.994, 17.275], [7.072, 7.83, 13.0], [7.496, 8.503, 16.382], [7.429, 1.126, 14.793], [2.186, 2.233, 20.744], [7.557, 9.52, 14.901], [0.286, 3.782, 16.324], [1.858, 3.583, 17.235], [0.343, 5.016, 19.086], [7.202, 3.317, 16.051], [3.803, 2.416, 18.631], [0.292, 2.512, 19.14], [1.278, 10.098, 13.556], [7.321, 2.544, 19.018]]}, "structure_after_r2SCAN": {"cell_angstrom": [10.5, 10.5, 30.0], "elements": "O O Si O O O O O O Si Si O Si Si Si O O O Si O O O Si O O O Si Si O O Si O O O Si O Si O O Si O O O O O Si O Si O Si Si O O Si Si Si O O O O O Si O O O O Si Si O O O O Hf O O Hf Hf O O Hf O O O Hf O O O O O O O O O Hf O O O Hf Hf O O Hf O Hf O O Hf O Hf O Hf O O O Hf O Hf Hf O O O O O Hf Hf O Hf Hf Hf Hf O O O O O O Hf O O O O Hf O O O Mo O O O Hg Mo O Hg O O O Mo Hg O O Mo O O Hg O O O O", "tags": "011110111000001011111011111000010110111000100010011000110110111011010101211221211111222112112222112221111222212121111222221121121111112211222222111111111111111111111111", "positions_angstrom": [[4.499, 5.243, 8.069], [1.83, 2.32, 9.768], [5.548, 4.409, 12.005], [5.432, 9.574, 17.27], [2.982, 8.458, 11.905], [5.368, 9.921, 7.899], [6.722, 5.235, 12.771], [9.351, 0.507, 9.616], [10.29, 6.338, 10.553], [0.792, 3.009, 8.72], [7.914, 2.068, 6.445], [8.447, 5.785, 8.579], [2.76, 0.124, 5.705], [0.438, 2.083, 5.935], [8.926, 6.758, 9.754], [2.792, 8.955, 5.292], [1.369, 5.369, 12.428], [9.16, 8.283, 9.203], [0.161, 6.429, 12.154], [7.728, 6.707, 10.842], [0.524, 9.402, 10.734], [0.823, 3.657, 5.55], [4.118, 8.475, 10.76], [6.018, 1.116, 9.928], [8.372, 9.413, 11.378], [8.025, 2.215, 11.191], [1.652, 1.824, 11.324], [3.788, 9.513, 8.092], [1.086, 4.467, 8.001], [6.609, 2.054, 5.44], [2.963, 7.455, 6.122], [4.294, 7.048, 10.036], [4.731, 3.863, 5.815], [5.721, 2.786, 12.123], [4.299, 5.488, 9.651], [4.02, 1.155, 5.286], [2.653, 4.545, 11.883], [0.677, 7.877, 12.633], [5.598, 8.878, 11.243], [8.201, 5.135, 7.122], [9.337, 1.757, 5.692], [6.716, 5.608, 6.553], [0.056, 1.765, 11.629], [8.079, 3.522, 7.149], [2.84, 0.066, 7.324], [6.01, 0.874, 8.315], [5.539, 4.758, 10.419], [5.057, 2.26, 5.973], [9.622, 5.495, 6.351], [9.419, 1.888, 10.478], [6.551, 1.591, 11.397], [3.342, 8.028, 7.599], [1.396, 0.926, 5.245], [5.08, 5.308, 6.54], [1.523, 9.232, 12.038], [7.71, 6.498, 12.452], [7.493, 1.018, 7.636], [2.294, 0.372, 11.703], [4.091, 4.839, 12.61], [1.676, 6.366, 6.139], [2.926, 4.862, 10.297], [6.925, 9.239, 12.088], [9.862, 3.1, 9.494], [4.261, 6.503, 5.742], [3.56, 9.548, 9.679], [9.234, 6.125, 12.919], [0.707, 5.04, 6.489], [9.502, 9.512, 10.218], [0.707, 1.94, 7.517], [2.37, 2.978, 12.185], [5.08, 1.998, 7.586], [6.591, 0.335, 12.462], [8.709, 5.613, 23.239], [3.472, 8.595, 19.118], [2.915, 6.919, 16.503], [3.458, 3.027, 24.345], [6.958, 3.028, 24.347], [3.439, 5.732, 19.247], [5.207, 6.976, 24.72], [1.763, 9.839, 19.34], [1.738, 11.11, 21.085], [5.237, 8.393, 20.854], [7.007, 8.622, 19.04], [8.694, 9.911, 19.415], [-0.046, 9.75, 22.963], [8.71, 4.171, 24.769], [3.457, 9.749, 22.96], [5.265, 5.097, 17.218], [8.877, 4.594, 17.218], [3.461, 7.028, 22.761], [4.919, 6.58, 14.686], [8.754, 8.437, 20.879], [6.952, 9.748, 22.962], [8.702, 10.862, 23.246], [6.955, 7.029, 22.761], [8.703, 1.728, 24.719], [1.648, 5.865, 21.09], [-0.046, 7.243, 20.669], [5.205, 10.866, 23.249], [6.962, 4.499, 22.953], [1.706, 4.169, 24.763], [-0.058, 1.993, 20.644], [3.447, 11.102, 19.105], [5.312, 4.74, 19.35], [8.754, 5.873, 21.092], [-0.042, 7.03, 22.76], [5.21, 5.616, 23.238], [5.206, 1.731, 24.726], [-0.046, 8.272, 24.349], [8.689, 11.157, 21.101], [3.456, 8.274, 24.349], [-0.072, 8.586, 19.009], [8.702, 9.417, 24.774], [5.247, 5.886, 21.078], [8.693, 4.567, 19.429], [1.67, 8.396, 20.828], [6.996, 7.308, 20.645], [-0.044, 3.026, 24.343], [1.705, 6.974, 24.716], [3.46, 4.498, 22.951], [1.706, 1.727, 24.716], [-0.046, 1.779, 22.76], [5.178, 11.135, 21.08], [6.907, 2.026, 20.593], [6.952, 8.273, 24.35], [6.955, 11.132, 19.175], [1.634, 4.604, 19.403], [1.705, 10.861, 23.244], [5.176, 9.797, 19.338], [3.453, 7.246, 20.627], [1.664, 9.529, 17.246], [1.799, 1.815, 16.348], [5.078, 3.169, 20.643], [-0.03, 11.084, 19.214], [3.463, 1.779, 22.762], [1.705, 9.416, 24.772], [3.446, 1.925, 20.621], [3.32, 4.18, 15.436], [6.953, 1.779, 22.763], [-0.042, 4.499, 22.949], [5.203, 9.42, 24.778], [1.709, 5.613, 23.238], [8.706, 6.976, 24.718], [5.208, 4.173, 24.764], [7.008, 5.902, 19.207], [3.106, 2.825, 16.764], [4.5, 1.892, 16.486], [7.206, 7.391, 16.371], [8.64, 3.143, 20.888], [0.073, 7.716, 17.154], [4.097, 5.828, 15.947], [-0.211, 3.681, 14.938], [1.586, 9.9, 15.345], [-0.006, 6.423, 15.57], [8.624, 9.741, 17.302], [7.167, 7.927, 13.05], [7.054, 9.064, 16.645], [7.005, 1.435, 15.083], [1.8, 3.145, 20.804], [7.074, 9.825, 15.008], [-0.112, 4.742, 16.236], [1.39, 4.439, 17.215], [-0.034, 5.915, 19.104], [6.844, 3.718, 16.221], [3.252, 3.244, 18.607], [-0.081, 3.398, 19.182], [1.188, 10.11, 13.444], [6.964, 3.419, 18.992]]}, "run_times": ["melt and quench of 2 cells with the learned potential PET-MAD, 64 runs (168 atoms): 3,523 to 6,731 s each on 4 vCPUs (AMD EPYC, Intel Xeon).", "r²SCAN relaxation, 121 runs (168 atoms): 166 to 1,417 s each on 16 vCPUs (AMD EPYC, Intel Xeon).", "HSE06 single point, 3 runs (168 atoms): 482 to 1,076 s each on 16 vCPUs (AMD EPYC, Intel Xeon)."]}